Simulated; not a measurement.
{"formula": "TiTa2Au", "space_group": "P4mm", "property": "Mössbauer parameters", "of": {"nucleus": "197Au"}, "method": {"name": "r²SCAN", "program": "dft", "known_error": "Those of linear gold(I) were 11 to 38% too small, and those of square-planar gold(III) up to 1.9 mm/s off, most of all where the measured one is near zero."}, "notes": ["Spin–orbit coupling is left out, which can move the gradients at and beside Ta and Au. In our tests it moved some heavy elements' by next to nothing, and Bi's in Bi₂Se₃ by over half.", "The line was fitted to shifts from −1.47 to +2.45 mm/s, so one outside that range may be further off."], "values": {"sites": {"Au": {"isomer_shift_mm_per_s": null, "quadrupole_splitting_mm_per_s": -2.33, "Vzz_1e21_V_per_m2": -22.0, "asymmetry": 0, "Vzz_axis": "along c (towards a neighbouring Ta)"}}}, "structure": {"cell": {"a": 3.326, "c": 6.294}, "sites": [["Ti", "1a", 0, 0, 0], ["Ta", "1a", 0, 0, 0.4833], ["Ta", "1b", 0.5, 0.5, 0.2439], ["Au", "1b", 0.5, 0.5, 0.7518]], "relaxed_in": "r²SCAN", "starting_structure": "a calculated one from the Alexandria database"}, "ground_state": {"method": "r²SCAN", "program": "dft", "energy_above_hull_meV_per_atom": 100, "magnetic_order": "none"}, "notes_on_the_results": {"notes": ["The parameters are for atoms at rest. Velocities are for the γ ray of 77.3 keV. The splitting has the sign of eQVzz, for the ground level's tabulated quadrupole moment Q of +547 mb (Stone, IAEA, INDC(NDS)-0833, 2021).", "At Au the isomer shift comes out as +5.23 mm/s.", "By Löwdin's projections in the DFT code, Au's d orbitals hold 9.51 electrons, and dxy + dx²−y² − (dxz + dyz)/2 − dz² is +0.05, with z along the axis of Vzz. These counts move charge from anions to cations, so they compare only between sites with like neighbours, and to about 0.03 electron. A positive imbalance makes Vzz more positive, but uneven p orbitals, which aren't counted, often outweigh it.", "The isomer shift is against a source in Pt, from the density at the nucleus by a straight line that is fitted to the measured shifts of 12 sites. It misses those by nearly a fifth of their range, so the shift isn't given as a value."]}, "run_times": {"this_property": ["r²SCAN single point with electric field gradients (4 atoms, 14,872 k-points): 6.2 min on 4 vCPUs (Intel Xeon).", "r²SCAN single point with electric field gradients on a coarser k-mesh as a check (4 atoms, 5,776 k-points): 3.3 min on 4 vCPUs (Intel Xeon).", "r²SCAN single point (4 atoms, 3,072 k-points): 43 s on 4 vCPUs (Intel Xeon).", "Together these used 41 vCPU-minutes."]}}